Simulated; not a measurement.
{"formula": "Ag3TeS3Br", "space_group": "R3m", "property": "refractive index and optical absorption", "method": {"name": "r²SCAN+rVV10 by independent particles, moved to HSE06's gap, without excitons, local fields, phonons or spin–orbit coupling", "program": "dft", "known_error": "In our tests on 54 crystals with direct gaps over 1.2 eV, it missed the refractive index measured below the gap by 3% on average, while Abbe numbers were about a quarter too high, and absorption near the edge was often only half the measured."}, "notes": ["Local fields, which are strong in a molecule or a molecular ion, would lower the index most along its bonds, and can halve the birefringence.", "The onsets share the error of HSE06's gap. In our tests on 80 compounds of Cu or Ag, HSE06 missed the measured gap by 0.35 eV on average, and was usually too narrow.", "The remaining notes are on the crystal's structure and ground state.", "r²SCAN+rVV10 puts Cu's and Ag's filled d levels too high, so such a compound's gap is typically 0.6 to 1.1 eV too narrow, and can close."], "caution": "Some of these results are doubtful; see the notes after them.", "structure": {"cell": {"a": 7.854, "c": 11.275}, "sites": [["Ag", "9b", 0.1294, 0.8706, 0], ["Te", "3a", 0, 0, 0.6685], ["S", "9b", 0.1513, 0.8487, 0.7754], ["Br", "3a", 0, 0, 0.3316]], "relaxed_in": "r²SCAN+rVV10", "starting_structure": "a calculated one, made by putting other elements into a structure from the Materials Project or the Crystallography Open Database and relaxing it with the learned potential PET-OMat"}, "values": {"refractive_index_at_long_wavelengths": 2.55, "electronic_permittivity": 6.48, "refractive_index_at_589_nm": 2.85, "refractive_index_at_589_nm_by_polarisation": {"across c": 2.94, "along c": 2.67}, "birefringence_at_long_wavelengths": 0.171, "birefringence_at_589_nm": 0.266, "abbe_number": null, "onset_of_direct_absorption_at_1_per_μm_eV": 2.31, "onset_above_band_gap_eV": 0.17, "onset_of_direct_absorption_at_10_per_μm_eV": 2.72, "direct_absorption_at_589_nm_per_μm": 0, "efficiency_of_an_ideal_solar_cell_0.5_μm_thick_by_direct_absorption_percent": 14.9}, "ground_state": {"method": "r²SCAN+rVV10", "program": "dft", "energy_above_hull_meV_per_atom": 5, "magnetic_order": "none"}, "notes_on_the_results": {"notes": ["Every transition is moved up by 0.63 eV, which makes the least direct gap 2.24 eV, as in HSE06. The band gap in HSE06 is 2.14 eV, and without phonons nothing is absorbed between the two.", "The transition across r²SCAN+rVV10's least direct gap, at Γ, is allowed: its Kane energy 2|p|²/m is 1.07 eV, as a mean over polarisations (1.6 across c and 0.00 along c). That is summed over the 2 transitions within about 0.03 eV of the lowest. Another strong transition lies only 0.05 eV higher, and isn't counted.", "The polarisations' onsets lie close together: their spread, from where one reaches 1 per μm to where all do, is 0.01 eV.", "Up to 9 eV, the mean ε₂, smoothed by 0.1 eV, has peaks of 9.6 at 3.7 eV, 5.8 at 5.1 eV and 7.1 at 8.8 eV.", "The mean index rises by 0.4125 from 656 to 486 nm, for an Abbe number of 4.5, which doesn't count, since the crystal absorbs at or near those wavelengths.", "Sunlight (AM1.5G) offers 11.6 mA/cm² above the band gap of 2.14 eV, of which a film 500 nm thick on a mirror, with no reflection at its front, absorbs 8.8 by direct transitions. With only the radiative loss of a perfect absorber with that gap, a film's efficiency would be 14.9%.", "Spin–orbit coupling, which is left out, narrows the least direct gap by 0.09 eV, and may move the onsets by as much."]}, "run_times": {"this_property": ["HSE06 single point with band energies (8 atoms, 80 k-points, bands at 2 k-points): 66 s on 16 vCPUs (Intel Xeon).", "r²SCAN+rVV10 single point with independent-particle optics (8 atoms, 108 k-points, 87 bands, k·p interpolation between the k-points): 50 s on 4 vCPUs (Intel Xeon).", "r²SCAN+rVV10 single point with independent-particle optics (8 atoms, 108 k-points, 1 k-point for the optics, 15 empty bands): 29 s on 4 vCPUs (Intel Xeon).", "Together these used 23 vCPU-minutes."]}}